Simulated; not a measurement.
{"formula": "ScTiN", "space_group": "Pnma", "property": "magnetic ground state among collinear orders", "method": {"name": "r²SCAN", "program": "dft", "known_error": "On metals with no moment on V to Ni or in an f shell in our tests, it told rightly whether a magnet has a net moment or is an antiferromagnet in 4 of 7, gave moments to 7 of 18 that have no magnetic order, and made weak magnets' moments several times too large. Its competing phases and elements may have used one too. Put on one zero, their energies agreed within 0.13 meV per atom in nine of ten, but about one magnetic run in fifty ended in another state."}, "notes": ["The moments are spins alone, and a site's is that within a sphere whose radius is about 0.4 of its atom's shortest bond."], "caution": "Some of these results are doubtful; see the notes after them.", "structure": {"cell": {"a": 5.348, "b": 3.146, "c": 10.165}, "sites": [["Sc", "4c", 0.0832, 0.25, 0.1233], ["Ti", "4c", 0.4189, 0.25, 0.8938], ["N", "4c", 0.2434, 0.25, 0.4974]], "relaxed_in": "r²SCAN", "starting_structure": "a calculated one from the Alexandria database"}, "values": {"magnetic_order": "antiferromagnetic", "kind_of_order_is_decided_in_this_method": true, "net_moment_μB_per_formula_unit": 0.0, "site_moments_μB": {"Ti": [0.28, -0.28]}, "list_of_orders": [{"order": "the ground state's order (spins opposed in all of the Ti–Ti pairs at 2.81 Å)", "energy_meV_per_magnetic_atom": -8.8}, {"order": "no moments", "energy_meV_per_magnetic_atom": 0}]}, "ground_state": {"method": "r²SCAN", "program": "dft", "energy_above_hull_meV_per_atom": 106}, "notes_on_the_results": {"notes": ["By their coarse meshes of k-points, the list's energies can be several meV off.", "Spins are opposed in all of the Ti–Ti pairs at 2.81 Å and in none at 3.15 Å. The spins form alternating (001) layers, 2.2 to 2.9 Å apart. Only some starts reach its moments, and DFT often gives such a metal moments that the real one lacks, so this one's may not be real.", "This is the lowest state found from 12 collinear starts. The list's distances and energies, per Ti, are from rougher runs with fewer k-points, on the structure relaxed from parallel spins. With the two compared states relaxed and with the full k-points, this state lies 8.7 meV per Ti below the state without moments."]}}